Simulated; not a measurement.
{"formula": "Mg4In15Ga", "space_group": "P4/mmm", "property": "optical response and colour of a metal", "method": {"name": "r²SCAN", "program": "dft", "known_error": "In our tests on 21 metals, its reflectance near 633 nm missed the measured one by 4 percentage points in the median, but by 19 to 28 in copper, TiN and AuAl₂, and in an earlier test by 38 in VN."}, "notes": ["The spectrum is that of independent particles, without local fields or spin–orbit coupling. The free electrons' damping isn't calculated, but taken as 0.1 eV. The transitions between bands are smeared by 0.1 eV, and their lifetimes, which would smooth peaks and dips, are left out.", "A reflectance is a flat surface's at normal incidence, and the colour is that of its mirror reflection in daylight. They and ε are means over polarisations. The film is free-standing and has that mean ε, and the sunlight is AM1.5G. The sphere is far smaller than the wavelength, and a value for a range is a mean over photon energy.", "The lowest plasmon is taken as the first energy at which ε₁ rises through zero with an ε₂ under 2, or under 5 if that zero is sharp. The strongest peak of energy loss can lie far higher. Over 8 eV ε₁ often grazes zero, so the plasmon can be many eV wide, and another zero could have counted. Its energy hasn't been tested against measurement."], "values": {"unscreened_plasma_energy_of_free_electrons_eV": 7.22, "least_unscreened_plasma_energy_over_polarisations_eV": 6.63, "polarisation_of_plasmon_and_onset": "across c", "lowest_plasmon_eV": 11.36, "interband_onset_eV": null, "reflectance_percent": {"450 nm": 90, "550 nm": 91, "633 nm": 91, "650 nm": 91}, "permittivity_at_633_nm": {"ε1": -43, "ε2": 14}, "interband_ε2": {"0.5 eV": 201, "0.75 eV": 155, "1 eV": 106, "1.25 eV": 55, "1.5 eV": 30, "2 eV": 13, "3 eV": 4.3, "5 eV": 0.92}, "plasmonic_quality_−ε1/ε2_at_633_nm": 3.0, "colour_CIELAB": {"L*": 96, "a*": 0, "b*": 0, "C*": 0}, "sunlight_absorbed_by_an_opaque_piece_percent": 9, "daylight_through_a_10_nm_film_percent": 15, "width_of_hyperbolic_range_eV": 0.0, "absorption_of_a_small_sphere_in_water_um2_per_um3": {"400 to 700 nm": 3.4, "700 to 1350 nm": 0.76}, "mean_interband_ε2_from_800_to_2500_nm": 103}, "structure": {"cell": {"a": 4.588, "c": 23.094}, "sites": [["Mg", "2g", 0, 0, 0.2002], ["Mg", "2g", 0, 0, 0.4], ["In", "1c", 0.5, 0.5, 0], ["In", "2e", 0, 0.5, 0.5], ["In", "2h", 0.5, 0.5, 0.2003], ["In", "2h", 0.5, 0.5, 0.4002], ["In", "4i", 0, 0.5, 0.0997], ["In", "4i", 0, 0.5, 0.3002], ["Ga", "1a", 0, 0, 0]], "relaxed_in": "r²SCAN", "starting_structure": "a calculated one from the Alexandria database"}, "ground_state": {"method": "r²SCAN", "program": "dft", "energy_above_hull_meV_per_atom": 38, "magnetic_order": "none"}, "notes_on_the_results": {"notes": ["The free electrons' plasma energy is 7.22 eV (7.5 across c and 6.6 along c). The plasmon is given for light polarised across c, where the crystal conducts best. With the transitions between bands, the lowest plasmon lies at 11.36 eV, where that polarisation's ε₁ rises through zero and ε₂, with the free electrons' part, is 0.07.", "For light polarised across c, the ε₂ of the transitions between bands is already over 1 at 0.3 eV, the lowest energy that is looked at, so no onset is given. A clear window, in which it stays under 1 just above the plasmon, is looked for only where the plasmon lies under 5 eV.", "The absorption of a small sphere of it in water has no strong, clear peak between 0.5 and 5 eV, but rises to 71 μm² per μm³ by 5 eV. The sphere's plasmon needs ε₁ near −3.5 and a small ε₂."]}, "run_times": {"this_property": ["r²SCAN single point with independent-particle optics (20 atoms, 128 k-points, 64-point k-mesh for the optics, 265 bands, k·p interpolation between the k-points): 4.4 min on 4 vCPUs (AMD EPYC)."]}}